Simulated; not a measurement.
{"formula": "Ni2ZrAl", "space_group": "Fm-3m", "property": "relaxed structure and ground state", "method": {"name": "vdW-DF3-opt2", "program": "VASP 6.6.1", "in_general": "The crystal is relaxed with density functional theory in VASP, a plane-wave PAW code, using vdW-DF3-opt2, a nonlocal van der Waals functional, with spin. DFT starts from a learned potential's guess (PET-MAD or PET-OMat) where that lies near the starting structure, and from the starting structure too where the guess goes far. A few collinear magnetic orders are tried wherever a moment survives, and the relaxation keeps the starting symmetry unless such an order lowers it. All this is at 0 K, for perfectly ordered crystals, without zero-point energy, spin–orbit coupling or a Hubbard U. VASP gives the energies, forces and stresses, and our own optimiser moves the atoms and the cell, with the stress corrected for the finite cutoff."}, "values": {"volume_Å3_per_atom": 14.12, "density_g_per_cm3": 6.93, "formation_energy_eV_per_atom": -0.633, "band_gap_eV": 0.0, "magnetic_order": "none"}, "structure": {"cell": {"a": 6.09}, "sites": [["Ni", "8c", 0.25, 0.25, 0.25], ["Zr", "4a", 0, 0, 0], ["Al", "4b", 0.5, 0.5, 0.5]], "relaxed_in": "vdW-DF3-opt2", "starting_structure": "a calculated one from the Materials Project", "before_relaxation": {"space_group": "Fm-3m", "cell": {"a": 6.08}, "sites": [["Ni", "8c", 0.25, 0.25, 0.25], ["Zr", "4a", 0, 0, 0], ["Al", "4b", 0.5, 0.5, 0.5]]}}, "notes_on_the_results": {"notes": ["Relaxed Ni₂ZrAl: space group Fm-3m, 4 atoms in the primitive cell, 14.12 Å³ per atom, 6.93 g/cm³", "Neighbours: Ni has 4 Al at 2.64 Å, 4 Zr at 2.64 Å and 6 Ni at 3.05 Å. Zr has 8 Ni at 2.64 Å and 6 Al at 3.05 Å. Al has 8 Ni at 2.64 Å and 6 Zr at 3.05 Å.", "Formation energy: −0.633 eV per atom, from ferromagnetic fcc Ni (space group Fm-3m), hcp Zr (space group P6_3/mmc) and fcc Al (space group Fm-3m).", "Magnetism: no moments. No lower state came from starting with parallel or opposed spins.", "Band gap (vdW-DF3-opt2): none, so it is a metal. The density of states at the Fermi level, averaged over about 0.1 eV, is 0.83 per eV per atom."]}, "run_times": {"this_calculation": ["VASP, vdW-DF3-opt2 single point, 16 runs (light settings): from 25 s (4 atoms, 432 k-points) to 2.4 min (8 atoms, 256 k-points, spin-polarised) on 16 vCPUs, summing to 18 min.", "The learned potential PET-OMat, finite-difference Hessian to precondition DFT's relaxation, 2 runs (4 atoms): 8 s each on 4 vCPUs (Intel Xeon).", "VASP, vdW-DF3-opt2 relaxation, 2 runs (4 atoms): 85 s (7×7×7 k-mesh, 4 steps) and 2.0 min (2,000 k-points, 3 steps) on 16 vCPUs (AMD EPYC).", "VASP, vdW-DF3-opt2 single point with band energies (4 atoms, 9×9×9 k-mesh, bands at 72 k-points): 59 s on 16 vCPUs (AMD EPYC).", "Together these used 5.9 vCPU-hours."]}}